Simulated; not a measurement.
{"formula": "C5H5NS", "space_group": "P2_1/c", "property": "relaxed structure and formation energy", "method": {"name": "r²SCAN+rVV10", "program": "dft", "known_error": "On molecular and organic crystals with hydrogen in our tests, none with a Hubbard U, it put 14 formation energies 0.1 eV per atom below their measured enthalpies, and made volumes 5% too small, on average. Its competing phases and elements may have used any of our builds. Put on one zero, their energies agreed within 0.13 meV per atom in nine of ten, but about one magnetic run in fifty ended in another state."}, "notes": ["The hull is built from a list of measured and predicted phases of these elements, in the same method. Most of those were relaxed by a learned potential and then loosely by DFT, which in a few left the potential's cell as it was.", "The formation energy leaves out zero-point energy, which matters with so much hydrogen, and in our tests those of compounds rich in N–H bonds lay 0.06 to 0.19 eV per atom below their measured enthalpies.", "The cohesive energy is relative to free atoms, and not to free molecules.", "An organic compound can lie far above the hull and still keep, since its bonds change only over high barriers.", "The groups are judged by their atoms' distances, and leave out bonds to metals.", "A label such as C1 counts that element's sites, in the structure's order.", "The formation energy is relative to graphite, H₂ molecules, N₂ molecules and orthorhombic S₈.", "Another structure of this formula may hold other molecules, as an isomer does, and then isn't a form of the same compound.", "In a crystal of molecules, the gap in r²SCAN+rVV10 was typically 35 to 45% narrower than by G₀W₀ in our tests."], "values": {"formation_energy_eV_per_atom": -0.02, "energy_above_hull_meV_per_atom": 183, "cohesive_energy_eV_per_atom": 4.86, "band_gap_eV": 2.53, "gap_is_direct": false, "least_direct_gap_eV": 2.6, "density_g_per_cm3": 1.5, "volume_Å3_per_atom": 10.22, "magnetic_order": "none", "covalent_groups_of_non_metals_per_formula_unit": {"C5H5NS": 1}, "dimensions_of_bonding": 0, "is_polar": false, "nearest_neighbours_Å": {"H–N": 1.05, "C–H": 1.08, "C–C": 1.37, "C–S": 1.71}, "neighbours": {"C1 and C5": "1 H at 1.08 Å and 2 C at 1.37 to 1.42 Å (C–C–C 121°)", "C2 and C4": "1 H at 1.08 Å, 1 N at 1.35 Å and 1 C at 1.37 Å (N–C–C 121°)", "C3": "2 C at 1.42 Å (116° apart) and 1 S at 1.71 Å", "H1, H2, H4 and H5": "1 C at 1.08 Å", "H3": "1 N at 1.05 Å, facing 1 S at 2.16 Å (N–H···S 177°)", "N": "1 H at 1.05 Å and 2 C at 1.35 Å (C–N–C 121°)", "S": "1 C at 1.71 Å"}, "lowest_mixture_of_other_formulas": [{"formula": "C", "share_of_atoms": 0.396}, {"formula": "(NH4)2S", "space_group": "Fm-3m", "share_of_atoms": 0.344, "formation_energy_eV_per_atom": -0.377, "structure_is_from": "OQMD"}, {"formula": "(NH4)2S5", "space_group": "P2_1/c", "share_of_atoms": 0.156, "formation_energy_eV_per_atom": -0.3, "structure_is_from": "the Materials Project"}, {"formula": "CH4", "space_group": "I-43m", "share_of_atoms": 0.104, "formation_energy_eV_per_atom": -0.258, "structure_is_from": "the Materials Project"}], "energy_above_that_mixture_meV_per_atom": 183}, "measured": ["Measured at 173 K: a = 7.214 Å, b = 6.158 Å, c = 11.691 Å and β = 90.41° (Räisänen et al., Inorganic Chemistry, 2007; COD 4339655). The relaxed volume is 5.5% smaller. In the measured cell, the relaxed fractional coordinates put every atom but H within 0.06 Å of its measured place, and every H within 0.18 Å. A measured place of H is often rough, above all where it was found with X-rays, which hardly see H and put it too near the atom that it is bonded to.", "Measured: volume 10.82 Å³/atom (173 K, diffraction).", "Measured: volume 11.14 Å³/atom (223 K, diffraction).", "Measured: volume 10.77 Å³/atom (223 K, diffraction)."], "structure": {"cell": {"a": 6.926, "b": 6.087, "c": 11.642, "beta": 90.41}, "sites": [["C", "4e", 0.1802, 0.2339, 0.3613], ["C", "4e", 0.1786, 0.1257, 0.7696], ["C", "4e", 0.2532, 0.0169, 0.3506], ["C", "4e", 0.3166, 0.1064, 0.1511], ["C", "4e", 0.3221, 0.5408, 0.7399], ["H", "4e", 0.1196, 0.2107, 0.9416], ["H", "4e", 0.1256, 0.5411, 0.2756], ["H", "4e", 0.2439, 0.0773, 0.5981], ["H", "4e", 0.3691, 0.0683, 0.0661], ["H", "4e", 0.3808, 0.7029, 0.7245], ["N", "4e", 0.2453, 0.1896, 0.6663], ["S", "4e", 0.2555, 0.6638, 0.9626]], "relaxed_in": "r²SCAN+rVV10", "before_relaxation": {"source": "a measured one from the Crystallography Open Database", "space_group": "P2_1/c", "cell": {"a": 7.214, "b": 6.158, "c": 11.691, "beta": 90.41}, "sites": [["C", "4e", 0.1764, 0.2304, 0.3581], ["C", "4e", 0.1779, 0.1296, 0.7676], ["C", "4e", 0.2514, 0.017, 0.3478], ["C", "4e", 0.3195, 0.1094, 0.1507], ["C", "4e", 0.3226, 0.5359, 0.7383], ["H", "4e", 0.1249, 0.2244, 0.9287], ["H", "4e", 0.1288, 0.5125, 0.2767], ["H", "4e", 0.2468, 0.0966, 0.6078], ["H", "4e", 0.3682, 0.0692, 0.0784], ["H", "4e", 0.3735, 0.6761, 0.726], ["N", "4e", 0.2479, 0.1891, 0.6652], ["S", "4e", 0.2537, 0.6633, 0.9599]]}}, "notes_on_the_results": {"notes": ["DFT reaches this structure both by itself and after a learned potential has taken the relaxation's first steps. No distortion of lower symmetry was looked for, except any that an order of spins or orbitals brings, so the crystal may be unstable against one.", "Its volume ends 6% smaller than in the measured structure from which it began. The calculation leaves out thermal and zero-point expansion.", "The strongest bonds, judged by their lengths, form separate C₅H₅NS groups, and the shortest contact between those is H–S at 2.16 Å. Between atoms other than H it is N–S at 3.20 Å.", "Another structure of this formula, in space group P2_1/c too, lies 2 meV per atom above the crystal, which counts as a tie, and its volume is about 5% larger.", "The relaxed crystal is itself among the listed phases, and the Materials Project or the COD lists a sample in its space group.", "No moments survive from a start with parallel spins.", "The band gap is indirect, from the zone-boundary point k = (0.5, 0, 0) to a point near k = (0, 0.41, 0). The least direct gap lies at the zone-boundary point k = (0.5, 0, 0). Here k is in the reciprocal axes of the conventional cell."]}, "run_times": {"relaxation_and_ground_state": ["The learned potential PET-MAD, first guess at the structure, which DFT may not use (48 atoms): 29 s on 4 vCPUs (AMD EPYC).", "r²SCAN+rVV10 single point, 2 runs (48 atoms, spin-polarised): 9 s (16 k-points) and 11 s (18 k-points) on 16 vCPUs (Intel Xeon).", "r²SCAN+rVV10 relaxation, 5 runs (48 atoms): from 10 s (24 k-points, 2 steps) to 16 s (18 k-points, 10 steps) on 16 vCPUs (Intel Xeon), summing to 67 s.", "r²SCAN+rVV10 single point with band energies, 3 runs (48 atoms, 24 k-points): from 7 s (bands at 10 k-points) to 26 s (bands at 42 k-points) on 16 vCPUs, summing to 57 s.", "Together these used 40 vCPU-minutes."]}}